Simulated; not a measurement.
{"formula": "LaZn3Ga4", "space_group": "P4/mmm", "property": "orbital make-up of the electronic states", "method": {"name": "r²SCAN, with Löwdin's projections of the states", "program": "our DFT code", "known_error": "In our tests on 61 crystals, our DFT code and VASP agreed within 0.05 eV on a centre and 1 point on a share nine times in ten, but another choice of orbitals often changes a share by 10 to 60% of itself, and typically moves a centre by 0.1 eV, or by 0.3 for an early metal's d and 0.7 for a metal's p."}, "notes": ["Our DFT code projects the states on free atoms' orbitals, made orthogonal by Löwdin's method, and our own script averages over energy, so counts and shares are approximate.", "A shell's centre is the mean energy of the middle 80% of its filled states, over all its element's atoms, and its marks are the means around their 10% and 90% points. Its count includes its share of the bonds, so a formally empty shell has one too.", "In our tests against measurement (in arXiv:1505.05245 and arXiv:2007.11150), r²SCAN put the d states of Zn and Cd 1.6 to 3.2 eV too high.", "Energies are from the Fermi level, and states are counted down to −12 eV, or −17 for La 5d, Zn 3d, Ga 4s and Ga 4p. A shell may have gaps between its marks, so its centre is a mean and needn't be a level. Weight in a distant band can pull a mark far out, and the centre too.", "Densities of states are of both spins, and are converged to about 5%, except beside narrow peaks and in dips. Those at the Fermi level are averaged over about 0.1 eV, so beside a steep edge they take in its tail.", "The rest of the states lies in shells that aren't named, such as most elements' outer s, or in no orbital, as between the atoms. Most metals' empty p shells aren't projected on, so their neighbours' counts and shares take in part of that weight.", "The d shell of La is wide enough to take in part of the neighbours' states, so its weight in the filled states and at the Fermi level can be too high.", "The f shell of La is empty in the free atom, so its count is mixed in from other states, and its weight in the filled states and at the Fermi level depends much on the projection."], "values": {"filled_shells": {"La 5d": {"electrons_per_atom": 2.5, "centre_eV": -2.38, "lower_mark_eV": -6.7, "upper_mark_eV": -0.5}, "La 4f": {"electrons_per_atom": 0.2, "centre_eV": -1.48, "lower_mark_eV": -4.7, "upper_mark_eV": -0.2}, "Zn 3d": {"electrons_per_atom": 9.9, "centre_eV": -7.71, "lower_mark_eV": -8.2, "upper_mark_eV": -7.2}, "Ga 4s": {"electrons_per_atom": 1.3, "centre_eV": -6.26, "lower_mark_eV": -9.6, "upper_mark_eV": -2.0}, "Ga 4p": {"electrons_per_atom": 2.4, "centre_eV": -3.35, "lower_mark_eV": -8.1, "upper_mark_eV": -0.7}}, "states_at_the_fermi_level_per_eV_per_atom": 0.18, "mean_states_per_eV_per_atom_in_ranges_from_the_fermi_level": {"−1.5 to 0 eV": 0.4, "−0.3 to 0 eV": 0.24, "0 to 0.3 eV": 0.22, "0 to 1.5 eV": 0.27}, "shares_at_the_fermi_level_percent": {"Ga 4p": 49, "La 5d": 19, "Ga 4s": 11, "La 4f": 6, "Zn 3d": 2, "the rest": 14}, "states_at_the_fermi_level_per_eV_per_atom_of_its_element": {"La 5d": 0.26, "La 4f": 0.08, "Zn 3d": 0.008, "Ga 4s": 0.04, "Ga 4p": 0.17}}, "structure": {"cell": {"a": 4.38, "c": 7.814}, "sites": [["La", "1a", 0, 0, 0], ["Zn", "1b", 0, 0, 0.5], ["Zn", "2h", 0.5, 0.5, 0.154], ["Ga", "4i", 0, 0.5, 0.325]], "relaxed_in": "r²SCAN", "starting_structure": "a calculated one from the Alexandria database"}, "ground_state": {"method": "r²SCAN", "program": "our DFT code", "energy_above_hull_meV_per_atom": 22, "magnetic_order": "none"}, "notes_on_the_results": {"notes": ["Within 1.5 eV of the Fermi level the density of states, per eV and atom and averaged over about 0.1 eV, is highest (0.64) at the upper end of that range. Within 1.5 eV of the Fermi level it is lowest (0.18) at the Fermi level."]}, "run_times": {"this_property": ["Our DFT code, r²SCAN single point with density of states (8 atoms, 320 k-points, 2,025-point k-mesh for the density of states): 14 s on 16 vCPUs (AMD EPYC)."]}}